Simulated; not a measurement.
{"formula": "CdGeP2", "space_group": "I-42d", "property": "relaxed structure and ground state", "method": {"name": "r²SCAN-L", "program": "VASP 6.6.1", "in_general": "The crystal is relaxed with density functional theory in VASP, a plane-wave PAW code, using r²SCAN-L, a meta-GGA functional that takes the density's Laplacian in place of the orbitals' kinetic energy, with spin. DFT starts from a learned potential's guess (PET-MAD or PET-OMat) where that lies near the starting structure, and from the starting structure too where the guess goes far. A few collinear magnetic orders are tried wherever a moment survives, and the relaxation keeps the starting symmetry unless such an order lowers it. All this is at 0 K, for perfectly ordered crystals, without zero-point energy, spin–orbit coupling, a Hubbard U or long-range dispersion forces. VASP gives the energies, forces and stresses, and our own optimiser moves the atoms and the cell, with the stress corrected for the finite cutoff. With moments it converges badly in VASP at these settings. In our tests on 16 small magnets a tenth of its runs failed, and only four crystals had a result after four or more hours on 16 CPUs. Four elements that it doesn't take here converged in it to energies that seem too low by over 0.1 eV per atom, and a compound could do the same.", "caveats": ["In our tests this functional took one or more elements, which it isn't run on, to energies that seem too low by over 0.1 eV per atom. A compound could do the same."]}, "values": {"volume_Å3_per_atom": 22.59, "density_g_per_cm3": 4.54, "formation_energy_eV_per_atom": -0.152, "band_gap_eV": 0.96, "least_direct_gap_eV": 0.96, "magnetic_order": "none"}, "structure": {"cell": {"a": 5.778, "c": 10.828}, "sites": [["Cd", "4a", 0, 0, 0], ["Ge", "4b", 0, 0, 0.5], ["P", "8d", 0.284, 0.25, 0.125]], "relaxed_in": "r²SCAN-L", "starting_structure": "a measured one from the Crystallography Open Database", "before_relaxation": {"space_group": "I-42d", "cell": {"a": 5.738, "c": 10.765}, "sites": [["Cd", "4a", 0, 0, 0], ["Ge", "4b", 0, 0, 0.5], ["P", "8d", 0.2839, 0.25, 0.125]]}}, "measured": ["Measured at an unlisted temperature: a = 5.738 Å and c = 10.765 Å (Zeitschrift für Kristallographie 155, 319, 1981; COD 8103559). The relaxed volume is 2.0% larger. In the measured cell, the relaxed fractional coordinates put every atom within 0.01 Å of its measured place."], "notes_on_the_results": {"notes": ["Relaxed CdGeP₂: space group I-42d, 8 atoms in the primitive cell, 22.59 Å³ per atom, 4.54 g/cm³", "Neighbours: Cd has 4 P at 2.57 Å [CdP₄ tetrahedron, angles 106 to 116°]. Ge has 4 P at 2.34 Å [GeP₄ tetrahedron]. P has 2 Ge at 2.34 Å and 2 Cd at 2.57 Å. The shortest Cd–Cd distance is 3.96 Å, Cd–Ge 3.96 Å and Ge–Ge 3.96 Å.", "Formation energy: −0.152 eV per atom, from hcp Cd (space group P6_3/mmc), Ge (space group Fd-3m) and black P (space group Cmce; measured enthalpies start from red P or else from white P, which lies higher).", "Magnetism: no moments survive from a start with parallel spins.", "Band gap (r²SCAN-L): 0.96 eV, direct, at Γ."]}, "run_times": {"this_calculation": ["VASP, r²SCAN-L single point, 3 runs (8 atoms): from 67 s (32 k-points, spin-polarised, light settings) to 2.2 min (128 k-points) on 4 vCPUs (Intel Xeon), summing to 5.3 min.", "The learned potential PET-OMat, finite-difference Hessian to precondition DFT's relaxation (8 atoms): 10 s on 4 vCPUs (AMD EPYC).", "VASP, r²SCAN-L relaxation (8 atoms, 75 k-points, 4 steps): 2.6 min on 16 vCPUs (AMD EPYC).", "VASP, r²SCAN-L single point with band energies (8 atoms, 5×5×5 k-mesh, bands at 73 k-points): 93 s on 16 vCPUs (Intel Xeon).", "Together these used 88 vCPU-minutes."]}}